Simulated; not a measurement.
{"formula": "LiTaO3", "space_group": "Pnma", "property": "point defect", "of": {"defect": "interstitial Li"}, "method": {"name": "HSE06 supercell at one k-point, with the atoms held where r²SCAN left them after a search in PBEsol, and corrected for its size", "program": "VASP 6.6.1, with our DFT code for the band gap and the permittivities, and pydefect 0.10.1 for the correction"}, "notes": ["Charges from +1 to −1 were calculated, in a supercell of 80 atoms whose images lie 9.9 Å apart. There, at one mean-value k-point, away from Γ, VASP relaxed six defect structures with PBEsol, and then, with r²SCAN, the best at each charge that the defect held. A relaxation stops, often at its first step in the second functional, once it is predicted to gain under 4 meV more in the first or 8 meV in the second, and that gain is counted. One that runs out of steps may have up to 50 meV left. The size correction (after Kumagai and Oba) uses a static permittivity of 19 to 76 by axis.", "Only its likeliest places were calculated, so a lower one may have been missed. Only the nearest neighbours are listed, so longer bonds may be left out.", "A shallow level's depth isn't the hybrid's own, since the model takes its mass and permittivity from the study in r²SCAN. In such a compound of Ta, HSE06's gap may be too wide as well as too narrow, and the levels' depths err with it.", "The remaining notes are on the crystal's structure and ground state.", "In a wide-gap oxide of Ti, V, Nb, Ta, Mo or W, the gap in r²SCAN is typically 0 to 15% below the measured edge of absorption, by our tests."], "caution": "Some of these results are doubtful; see the notes after them.", "values": {"host_band_gap_eV": 4.24, "stable_charges": [1, 0], "transition_levels": [{"charges": "+1/0", "above_valence_band_eV": 4.24, "below_conduction_band_eV": 0.0, "kind": "shallow donor"}]}, "structure": {"cell": {"a": 5.076, "b": 8.499, "c": 4.702}, "sites": [["Li", "4a", 0, 0, 0], ["Ta", "4c", 0.0564, 0.25, 0.4431], ["O", "4c", 0.3917, 0.25, 0.6924], ["O", "8d", 0.2022, 0.6023, 0.7068]], "relaxed_in": "r²SCAN", "starting_structure": "a calculated one from the Materials Project"}, "ground_state": {"method": "r²SCAN", "program": "our DFT code", "energy_above_hull_meV_per_atom": 111, "magnetic_order": "none"}, "notes_on_the_results": {"notes": ["VASP then ran HSE06 on two of the defect's structures and on the perfect cell, with the atoms held. Those are the states that were stable in r²SCAN or might become so, and the hybrid hasn't tested any other charge. The valence-band top is the perfect cell's highest level, moved by r²SCAN's step from its k-point to the true top, and the gap of 4.2 eV is HSE06's by our DFT code. These values leave out spin–orbit coupling, which hardly changes the ground state's gap.", "As the Fermi level rises through the gap, the defect's charge goes from +1 to 0. (+1/0) is shallow: no deeper state of its electron was found, and a hydrogen-like model with a calculated band mass of 1.1 free-electron masses binds it by under 0.01 eV. No negative state was found to be stable in the gap.", "Counting from the valence-band top, the study from r²SCAN's energies, in the same gap, has (+1/0) shallow, under 0.01 eV from the conduction-band bottom by a hydrogen-like model.", "At a charge of +1, it has 4 O at 1.82 to 2.00 Å and 1 Li at 2.18 Å, and one Li atom has moved 1.1 Å away from it.", "In HSE06 some of the charge is in a band at a charge of 0, so that state is left out.", "These further numbers aren't settled. A state at a charge of 0 isn't counted, since some of the charge is in a band. If it is counted, then by HSE06's own states, at +1 and 0, (+1/0) lies 0.05 eV inside the conduction band. The energy of so spread an electron depends on the cell. At its one k-point, the perfect crystal's lowest empty level lies 0.19 eV above the conduction-band bottom, and the electron gains up to 0.16 eV by exchange with itself.", "The remaining notes are on the crystal's structure and ground state.", "The crystal lies 111 meV per atom above another structure of this formula, a measured one (COD 2101846) in space group R3c."], "on_the_method": {"known_error": "This sort of defect wasn't checked systematically, but donors' levels deeper than 0.1 eV were 0.3 eV from measured ones on average, and anion vacancies' 0.5 eV."}}, "run_times": {"this_property": ["Our DFT code, r²SCAN single point (20 atoms, 48 k-points): 11 s on 4 vCPUs (AMD EPYC).", "Our DFT code, HSE06 single point (20 atoms, 32 k-points): 26 s on 16 vCPUs (AMD EPYC).", "Our DFT code, r²SCAN single point with band energies (20 atoms, 108 k-points, bands at 4 k-points): 16 s on 4 vCPUs (Intel Xeon Platinum 8488C).", "Our DFT code, r²SCAN DFPT Γ-point phonons, permittivity and Born charges with their ground state (20 atoms, 48 k-points, 192-point k-mesh for the field's response in a reduced basis): 4.0 min on 16 vCPUs (AMD EPYC).", "pydefect, finite-size charge corrections, 10 runs: 2 to 3 s each on 4 vCPUs, summing to 23 s.", "Its runs, timed or not, include those on the perfect crystal, and the semilocal search for the defect's structures."]}}